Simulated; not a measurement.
{"property": "capture of carriers at a defect's level", "host": "monoclinic HfO₂", "formula": "HfO2", "space_group": "P2_1/c", "defect": "Al on a site of Hf next to N on a site of O", "symbol": "Al_Hf–N_O", "level": "(+1/0)", "lies_on": "site 2 of O's 2 kinds (3 Hf at a mean 2.08 Å in the crystal)", "series": ["Capture at the levels of Al_Hf–N_O in monoclinic HfO₂", "Capture at the (+1/0) level of Al_Hf in monoclinic HfO₂, alone and with a neighbouring defect", "Capture at the (+1/0) level of N_O in monoclinic HfO₂, alone and with a neighbouring defect"], "method": "Every value is calculated by DFT, and not measured, in our plane-wave PAW DFT code. Each is under its method's name: the screened hybrid HSE06; DD-r²SCAN, which is r²SCAN with a share of 1/ε∞ = 0.22 of unscreened exact exchange; the middle-range hybrid HISS; or plain r²SCAN, whose gap is too narrow. The cell has 144 sites, on r²SCAN's lattice, with one mean-value k-point and smooth cutoffs centred on 510 eV (HSE06 and HISS) and 540 eV (DD-r²SCAN and r²SCAN). Each charge's start came from a search of many sites, shapes and spins in r²SCAN and HSE06, on an earlier build. HSE06 relaxed those starts. To find two states that a downhill path joins, one charge's structure is then given the other charge and relaxed. Each method relaxed both states at those spins, and followed each along the line through the minima, with closed shells kept unpolarised. Lower electronic states were searched for at both minima's structures, and not at the other points. The points take a looser SCF tolerance than the default, which moved a test's energy by under 0.2 meV. Where the carrier leaves its orbital on the defect, the difference of the two curves is extended as a straight line. Levels have Kumagai and Oba's correction (Phys. Rev. B 89, 195205), and count from that method's own band edges. The ions beyond the cell are added, as a second vibration that a point charge displaces, to the relaxation energies, Huang–Rhys factors, light, barriers and cross-sections. Cross-sections follow Alkauskas, Yan and Van de Walle (Phys. Rev. B 90, 075202), on each method's anharmonic curves. All take HSE06's electron–phonon coupling with the bands within 26 meV of the edge, uncorrected for the cell's charge, and a point charge's Sommerfeld factor at HSE06's harmonic mean mass. That analysis is by our own code. There is no spin–orbit coupling, dispersion term, vibrational entropy or narrowing of the gap by vibrations.", "lab_check": {"result": "This kind missed most of the marks that were set before it was compared with measurements. Only its levels passed. The figures are HSE06's, mostly for Si, Ge and GaN, and no gate oxide or silicon nitride was checked.", "levels": "Passed in HSE06 and DD-r²SCAN, and missed in the other two. 55 of 57 were found, and missed by 0.13 eV on average (10% of the gap), and by up to 0.67. DD-r²SCAN's missed by 0.13, HISS's by 0.18 and r²SCAN's by 0.28. Differences within a host missed by 0.14 eV, which is 90% of their mean size, though those over 0.2 eV had the right sign in 93% of pairs. The only three in oxides (Ga₂O₃ and ZnO) were all about 0.4 eV too shallow (34 to 71% of their depth). HSE06's gaps of GaN and AlN are 8% too narrow, and the other hybrids' 5 to 16% too wide. Oxides' gaps may be further off.", "relaxation_energies": "Missed. 20 were too large by 0.17 eV on average (53% of the measured mean), as an offset and not a factor, and the other hybrids' were larger still. In GaN about 0.07 eV of that comes from how the measured ones are defined. Changes within a host were good to 28%, and those over 0.1 eV had the right sign in 96% of pairs. Ten phonon energies were 37% too low, largely as they leave out the ions beyond the cell.", "light": "Missed. All 16 energies were too low, by 0.45 eV on average (17%; DD-r²SCAN's missed by 12% and HISS's by 11%) and by up to 1.3 in ZnO, though changes over 0.2 eV within a host all had the right sign. Ten widths in GaN were within 11% on average, but their order was unreliable.", "cross_sections": "Missed badly. 30 of 44 got a value. The 16 that release under three times their relaxation energy were off by a median factor of 10, and by up to 10⁵. The other 14 were off by a median factor of about 6,000, and by up to 10¹⁰ or more, nearly all too low, as were all 7 at attractive centres.", "barriers": "Missed. The cross-sections' own had a value for only 11, which missed by 0.02 eV on average, or as much as their size. Of the 16 classical barriers on the curves, 8 were under 0.1 eV, and the rest were 0.12 to 2.3 eV. So a high barrier or a small cross-section here doesn't show that the real capture is slow."}, "known_error": "A random sample, of 69 levels of 25 defects, was repeated in HSE06 in a cell about twice as large, at one k-point. In gaps over 2 eV the levels moved by 0.3% of the gap on average, the relaxation energies by 1.5% of their mean and the barriers by 5% of theirs. In narrower gaps those were 1.3%, 7% and 27%, the last mostly in a few cases. Cross-sections typically moved under twofold, but at worst by over 10⁵ (in Ge). By the later, fuller set of those repeats, about one in nine distances between the minima, and one in seven Huang–Rhys factors, moved by 10% or more. Searching 26 crossings in all coordinates changed their barriers by about 20% of their mean, and lowered 5 by over 0.1 eV. In a small cell, VASP's HSE06 repeated 172 sums of the two relaxation energies to 0.3% of their mean in the wider gaps, and to 0.5% in the narrower. In one more it ended in another electronic state, and was 55% higher. A barrier that rests on an extended curve is rough. Searching 61 defects again, with three times the random moves, found a lower state at 7 of their 183 stable charges (4%).", "definitions": "Q is the mass-weighted distance along the straight line from the higher charge's minimum (x = 0) to the lower's (x = 1). A charge's relaxation energy is its energy at the other's structure above its own minimum. Its phonon energy is from the cell's curvature along Q about that minimum, and its Huang–Rhys factor counts the phonons in its relaxation. A barrier on the curves is the least classical energy at which the two states meet, with the carrier at its band's edge. Tunnelling or a crossing off the line can make a real activation energy far lower, and a repulsive centre's field adds to it. Marcus's is (released − λ)²/4λ, for the mean relaxation energy λ, where the two are within twofold. A capture is inverted if it releases more than the final charge's relaxation energy. Light's energies are vertical ones, between the level and that band's edge. They're given where they lie in the gap and both charges keep the carrier on the defect, and don't show that it glows. A width is at half height, for a Gaussian. It takes one vibration along the line for all those in the cell, and so is narrower than they would give wherever soft and stiff ones both take part. A cross-section is for direct capture by many phonons alone, into one final structure, and is the coefficient over √(3kT/m), with the density-of-states mass. It leaves out capture through excited or hydrogen-like states, other vibrations, Auger capture and light, so a real one can be far larger. The carrier is taken to be in its band, though many oxides trap holes by themselves. A host's atom between the sites, with an empty site beside it, has sometimes just swung aside by about 1 Å, with its bonds whole. A small v is a vacancy.", "notes_with_values_in_HSE06_unless_they_name_another_method": ["In this host HSE06 traps a hole with no defect, about 0.11 eV from its band's edge. So a defect binds one only by as much as its level is deeper than that.", "Some of these results are doubtful; see the notes after them."], "band_gap_eV": {"HSE06": 5.72, "DD-r²SCAN": 6.58, "HISS": 6.58, "r²SCAN": 4.59}, "level_above_valence_band_eV": {"HSE06": 2.32, "DD-r²SCAN": 2.84, "HISS": 2.98, "r²SCAN": 1.53}, "distance_between_the_minima_u½Å": {"HSE06": 4.06, "DD-r²SCAN": 4.02, "HISS": 4.01, "r²SCAN": 3.96}, "longest_move_of_an_atom_Å": {"HSE06": 0.38, "DD-r²SCAN": 0.37, "HISS": 0.37, "r²SCAN": 0.37}, "part_of_each_relaxation_energy_from_ions_beyond_the_cell_eV": 0.28, "states": [{"charge": 1, "net_spin_μB": 1, "structure_in_HSE06": "One Al lies 0.52 Å from a 7-fold site of Hf, with 4 O at 1.79 to 2.07 Å and 1 N at 1.92 Å. One N lies between the sites, with 1 O at 1.39 Å, 1 Al at 1.92 Å and 2 Hf at 2.21 to 2.93 Å. A 3-fold site of O is empty, 2.45 Å from the Al and 1.14 Å from the N. Those two atoms are 1.92 Å apart.", "relaxation_energy_eV": {"HSE06": 1.68, "DD-r²SCAN": 1.76, "HISS": 1.85, "r²SCAN": 1.46}, "phonon_energy_meV": {"HSE06": 27, "DD-r²SCAN": 28, "HISS": 29, "r²SCAN": 26}, "Huang_Rhys_factor": {"HSE06": 55.0, "DD-r²SCAN": 56.0, "HISS": 58.0, "r²SCAN": 48.0}}, {"charge": 0, "net_spin_μB": 0, "structure_in_HSE06": "One Al lies 0.41 Å from a 7-fold site of Hf, with 4 O at 1.79 to 2.01 Å and 1 N at 1.91 Å. One N lies between the sites, with 1 O at 1.50 Å, 1 Al at 1.91 Å and 2 Hf at 2.17 to 2.40 Å. A 3-fold site of O is empty, 2.35 Å from the Al and 1.28 Å from the N. Those two atoms are 1.91 Å apart.", "relaxation_energy_eV": {"HSE06": 1.53, "DD-r²SCAN": 1.56, "HISS": 1.59, "r²SCAN": 1.44}, "phonon_energy_meV": {"HSE06": 29, "DD-r²SCAN": 30, "HISS": 30, "r²SCAN": 29}, "Huang_Rhys_factor": {"HSE06": 46.0, "DD-r²SCAN": 46.0, "HISS": 47.0, "r²SCAN": 44.0}}], "electron_capture": {"reaction": "Al_Hf–N_O(+1) + e⁻ → Al_Hf–N_O(0)", "centre": "attractive", "energy_released_eV": {"HSE06": 3.4, "DD-r²SCAN": 3.74, "HISS": 3.6, "r²SCAN": 3.05}, "Marcus's_barrier_eV": {"HSE06": 0.5, "DD-r²SCAN": 0.65, "HISS": 0.51, "r²SCAN": 0.44}, "emitted_light_eV": {"HSE06": 1.87, "DD-r²SCAN": 2.18, "HISS": 2.01, "r²SCAN": 1.61}, "its_width_at_0_K_eV": {"HSE06": 0.51, "DD-r²SCAN": 0.51, "HISS": 0.52, "r²SCAN": 0.5}, "absorbed_light_that_frees_the_carrier_eV": {"HSE06": 5.08, "DD-r²SCAN": 5.5, "HISS": 5.45, "r²SCAN": 4.52}, "doubts_on_the_cross_section": "With the coupling at Al_Hf–N_O(+1) instead, HSE06 gives 2.1e-24 cm². An attractive centre often captures much faster through its hydrogen-like states.", "direct_multiphonon_cross_section_at_300_K_cm²": {"HSE06": 1.4e-22, "DD-r²SCAN": "under 1e-24", "HISS": 2e-23, "r²SCAN": 1.3e-20}, "in_HSE06": {"coupling_eV_per_u½Å": 0.012, "coupling_taken_at": "Al_Hf–N_O(0)", "Sommerfeld_factor_at_300_K": 10.0, "coefficient_at_300_K_cm³_per_s": 1.3e-15, "cross_section_cm²": {"150 K": 1.5e-23, "450 K": 1.7e-21}, "its_activation_energy_near_300_K_eV": 0.13}}, "hole_capture": {"reaction": "Al_Hf–N_O(0) + h⁺ → Al_Hf–N_O(+1)", "centre": "neutral", "energy_released_eV": {"HSE06": 2.32, "DD-r²SCAN": 2.84, "HISS": 2.98, "r²SCAN": 1.53}, "barrier_rests_on_an_extended_curve_in": "HSE06, DD-r²SCAN and r²SCAN", "barrier_on_the_curves_eV": {"HSE06": 0.08, "r²SCAN": 0.0}, "Marcus's_barrier_eV": {"HSE06": 0.08, "DD-r²SCAN": 0.21, "HISS": 0.23, "r²SCAN": 0.0}, "emitted_light_eV": {"HSE06": 0.64, "DD-r²SCAN": 1.08, "HISS": 1.13, "r²SCAN": 0.07}, "its_width_at_0_K_eV": {"DD-r²SCAN": 0.58, "HISS": 0.61}, "absorbed_light_that_frees_the_carrier_eV": {"HSE06": 3.85, "DD-r²SCAN": 4.4, "HISS": 4.57, "r²SCAN": 2.98}, "doubts_on_the_cross_section": "With the coupling at Al_Hf–N_O(0) instead, HSE06 gives 1.8e-16 cm². A value over 1.4e-14 cm² passes what s-wave scattering allows at 300 K, so it only shows that the capture is very fast.", "direct_multiphonon_cross_section_at_300_K_cm²": {"HSE06": 9.5e-15, "DD-r²SCAN": 3.3e-16, "HISS": 2.7e-16, "r²SCAN": 8e-14}, "its_range_among_the_hybrids_in_decades": 1.5, "in_HSE06": {"coupling_eV_per_u½Å": 0.037, "coupling_taken_at": "Al_Hf–N_O(+1)", "Sommerfeld_factor_at_300_K": 1.0, "coefficient_at_300_K_cm³_per_s": 6.3e-08, "cross_section_cm²": {"150 K": 7.4e-15, "450 K": 1.2e-14}, "its_activation_energy_near_300_K_eV": 0.01}}, "agreement_between_methods": {"the_level_lies": {"in the gap's lower half": "HSE06, DD-r²SCAN, HISS and r²SCAN"}, "the_lower_barrier_on_the_curves_is": {"the hole's": "HSE06, DD-r²SCAN, HISS and r²SCAN"}, "the_electron's_capture_is": {"inverted": "HSE06, DD-r²SCAN, HISS and r²SCAN"}, "the_hole's_capture_is": {"inverted": "HSE06, DD-r²SCAN, HISS and r²SCAN"}, "range_of_λ_among_the_hybrids_as_percent_of_its_mean": 7}, "atoms_in_HSE06": {"orbital_that_takes_the_carrier": "By Löwdin's projections at x = 0.5 and one k-point, which can make like atoms differ, it has 67% on N1 (mostly p) and 10% on O1 (mostly p), and 1% on the half of the atoms that is furthest from the defect.", "bonds_and_near_distances_that_change_most_Å_from_+1_to_0": ["Hf3–N1 2.928 → 2.400", "Hf3–O1 2.324 → 2.151", "O1–N1 1.388 → 1.503", "Hf4–O1 2.269 → 2.154", "Hf3–O9 2.004 → 2.108", "Hf5–O6 2.160 → 2.065"], "columns": "atom | place at x = 0, in Å from the defect's middle | move to x = 1, in Å | moments at x = 0 and 1, in μB | Bader charges likewise", "nearest_atoms": ["Al1 | -0.41 -1.12 0.76 | 0.02 0.05 -0.12 | 0.02 0.00 | 2.57 2.56", "N1 | -0.29 0.32 -0.50 | -0.25 0.23 0.15 | 0.69 0.00 | -0.61 -1.10", "O1 | -1.47 0.42 -1.23 | -0.21 0.01 -0.10 | 0.14 0.00 | -0.92 -1.00", "O2 | 1.23 -1.83 0.75 | 0.02 0.05 -0.05 | 0.01 0.00 | -1.48 -1.49", "O3 | -1.51 -2.26 1.67 | 0.01 0.06 -0.04 | 0.00 0.00 | -1.51 -1.51", "Hf1 | 0.00 1.55 -2.32 | -0.05 -0.07 0.07 | 0.01 0.00 | 2.73 2.71", "Hf2 | 2.61 1.96 0.04 | -0.01 0.00 0.00 | 0.00 0.00 | 2.73 2.73", "O6 | -2.12 0.41 1.45 | -0.19 0.10 0.19 | 0.02 0.00 | -1.41 -1.38", "O7 | 1.70 2.50 -1.78 | -0.03 -0.03 0.01 | 0.00 0.00 | -1.38 -1.38", "O8 | 1.23 3.26 0.76 | 0.02 0.04 -0.01 | 0.00 0.00 | -1.36 -1.36", "Hf3 | -2.69 1.90 0.08 | 0.14 -0.08 -0.02 | 0.02 0.00 | 2.76 2.75", "Hf4 | -2.25 -1.21 -2.61 | 0.00 0.01 -0.01 | 0.01 0.00 | 2.77 2.76", "Hf5 | -3.12 -1.11 2.62 | -0.01 0.01 0.03 | 0.00 0.00 | 2.78 2.78", "O9 | -3.86 3.37 0.76 | 0.05 -0.01 -0.01 | 0.00 0.00 | -1.35 -1.36"]}, "curves_in_HSE06": {"columns": "x | Q in u½Å | the cell's energy in eV above its own minimum, of Al_Hf–N_O(+1) | of Al_Hf–N_O(0). Brackets mark a point that the curve leaves out, as one charge's electrons are changing their state there or before it, and a dash one that wasn't obtained.", "points": ["-1.33 | -5.38 | 2.598 | 5.727", "-0.98 | -3.96 | 1.401 | 4.201", "-0.64 | -2.60 | 0.603 | 2.995", "-0.31 | -1.27 | 0.143 | 2.013", "0.00 | 0.00 | 0.000 | 1.243", "0.25 | 1.01 | 0.089 | 0.743", "0.50 | 2.03 | 0.355 | 0.354", "0.75 | 3.04 | 0.794 | 0.096", "1.00 | 4.06 | 1.398 | 0.000", "1.31 | 5.31 | (2.315) | 0.181", "1.55 | 6.29 | (2.962) | 0.640", "1.78 | 7.23 | – | 1.447", "2.00 | 8.11 | – | 2.657"]}, "host_crystal": {"primitive_cell_Å": ["5.1136 0.0000 -0.0068", "0.0000 5.1816 0.0000", "-0.8647 0.0000 5.2237"], "supercell_matrix": [[-1, 2, -1], [1, 2, 1], [2, -1, -1]], "nearest_image_Å": 12.4, "means_over_directions_in_r²SCAN": {"optical_permittivity": 4.55, "static_permittivity": 17.6, "mean_longitudinal_optical_phonon_meV": 83}, "masses_of_one_band_and_valley_in_HSE06": {"electron": {"density_of_states": 1.6, "harmonic_mean": 1.3}, "hole": {"density_of_states": 3.1, "harmonic_mean": 2.7}}}, "notes_on_the_results": {"notes_with_values_in_HSE06_unless_they_name_another_method": ["This Al_Hf–N_O(+1) lies 0.02 eV above the lowest that was found at that charge. The level between the two charges' lowest states is at 2.34 eV from the valence band's edge.", "In Al_Hf–N_O(+1), N has left its site.", "Al_Hf–N_O(+1) is never the lowest charge (a negative U), by at least 0.22 eV: +2 and -2 are equal at 2.43 eV from the valence band's edge, though their lowest states and its own aren't all on one kind of site.", "In Al_Hf–N_O(0), N has left its site.", "Al_Hf–N_O(0) is never the lowest charge (a negative U), by at least 0.14 eV: +2 and -2 are equal at 2.43 eV from the valence band's edge, though their lowest states and its own aren't all on one kind of site.", "When the lowest Al_Hf–N_O(+1) was given an electron, it relaxed to a state 1.19 eV above the lowest Al_Hf–N_O(0)."]}, "run_times": ["HSE06 relaxation and search for lower electronic states in our DFT code, 4 runs (144 atoms): 31 to 41 s each on one H100.", "HSE06 in our DFT code: both charges' relaxations, the points of both curves, and the searches for lower electronic states (144 atoms): 230 s on one H100.", "HSE06 relaxation of the perfect supercell, and band edges in the primitive cell, in our DFT code (144 atoms): 19 s on one H200.", "HSE06 electron–phonon couplings with the band edges in our DFT code (144 atoms): 159 s on one H100.", "DD-r²SCAN in our DFT code: both charges' relaxations, the points of both curves, and the searches for lower electronic states (144 atoms): 283 s on one H100.", "DD-r²SCAN relaxation of the perfect supercell, and band edges in the primitive cell, in our DFT code (144 atoms): 17 s on one H200.", "HISS in our DFT code: both charges' relaxations, the points of both curves, and the searches for lower electronic states (144 atoms): 293 s on one H100.", "HISS relaxation of the perfect supercell, and band edges in the primitive cell, in our DFT code (144 atoms): 49 s on one H200.", "r²SCAN in our DFT code: both charges' relaxations, the points of both curves, and the searches for lower electronic states (144 atoms): 1,139 s on 32 vCPUs (AMD EPYC 9755).", "r²SCAN relaxation of the perfect supercell, and band edges in the primitive cell, in our DFT code (144 atoms): 20 s on 32 vCPUs (AMD EPYC)."]}